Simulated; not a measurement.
{"formula": "C16H10AgClN4O6", "space_group": "P-1", "property": "refractive index and optical absorption", "method": {"name": "r²SCAN+rVV10 by independent particles, moved to HSE06's gap, without excitons, local fields, phonons or spin–orbit coupling", "program": "dft", "known_error": "In our tests on 54 crystals with direct gaps over 1.2 eV, it missed the refractive index measured below the gap by 3% on average, while Abbe numbers were about a quarter too high, and absorption near the edge was often only half the measured."}, "notes": ["Local fields would lower the index and the absorption most for light polarised perpendicular to its chains.", "The onsets share the error of HSE06's gap. In our tests on 80 compounds of Cu or Ag, HSE06 missed the measured gap by 0.35 eV on average, and was usually too narrow.", "Coordinates of k are in the reciprocal axes of the conventional cell.", "The remaining notes are on the crystal's structure and ground state.", "r²SCAN+rVV10 puts Cu's and Ag's filled d levels too high, so such a compound's gap is typically 0.6 to 1.1 eV too narrow, and can close."], "structure": {"cell": {"a": 9.059, "b": 9.568, "c": 10.36, "alpha": 69.84, "beta": 78.67, "gamma": 84.4}, "sites": [["Ag", "2i", 0.1238, 0.3605, 0.0768], ["C", "2i", 0.0427, 0.7663, 0.2691], ["C", "2i", 0.046, 0.6854, 0.5165], ["C", "2i", 0.0631, 0.205, 0.468], ["C", "2i", 0.0653, 0.1228, 0.7147], ["C", "2i", 0.0987, 0.6715, 0.3846], ["C", "2i", 0.1056, 0.5857, 0.6364], ["C", "2i", 0.1182, 0.1086, 0.5833], ["C", "2i", 0.1212, 0.0212, 0.8326], ["C", "2i", 0.2553, 0.4183, 0.7423], ["C", "2i", 0.2858, 0.0263, 0.189], ["C", "2i", 0.3775, 0.3089, 0.7569], ["C", "2i", 0.3954, 0.908, 0.2116], ["C", "2i", 0.4315, 0.2507, 0.6494], ["C", "2i", 0.4439, 0.8441, 0.1066], ["C", "2i", 0.4419, 0.2635, 0.8774], ["C", "2i", 0.4555, 0.8587, 0.3349], ["O", "2i", 0.2247, 0.495, 0.614], ["O", "2i", 0.2651, 0.5532, 0.0968], ["O", "2i", 0.3334, 0.7548, 0.6728], ["O", "2i", 0.4187, 0.1587, 0.3782], ["O", "2i", 0.4601, 0.4174, 0.2902], ["O", "2i", 0.4652, 0.7288, 0.8567], ["N", "2i", 0.0643, 0.5654, 0.7693], ["N", "2i", 0.1607, 0.4568, 0.8378], ["N", "2i", 0.1673, 0.9373, 0.9274], ["N", "2i", 0.1986, 0.1244, 0.1659], ["H", "2i", 0.0848, 0.757, 0.1669], ["H", "2i", 0.1042, 0.1944, 0.3663], ["H", "2i", 0.1842, 0.5875, 0.3719], ["H", "2i", 0.2021, 0.0226, 0.5732], ["H", "2i", 0.3202, 0.617, 0.0092], ["H", "2i", 0.3405, 0.5102, 0.1561], ["H", "2i", 0.3838, 0.2888, 0.5548], ["H", "2i", 0.3907, 0.8781, 0.0153], ["H", "2i", 0.4053, 0.3148, 0.957], ["H", "2i", 0.4164, 0.9071, 0.4159], ["Cl", "2i", 0.4792, 0.7283, 0.7146]], "relaxed_in": "r²SCAN+rVV10", "starting_structure": "a measured one from the Crystallography Open Database"}, "values": {"refractive_index_at_long_wavelengths": 1.84, "electronic_permittivity": 3.39, "refractive_index_at_589_nm": 1.92, "refractive_index_at_589_nm_by_polarisation": {"at 42° from a": 1.54, "at 24° from c": 1.9, "at 50° from a": 2.25}, "birefringence_at_long_wavelengths": 0.584, "birefringence_at_589_nm": 0.705, "abbe_number": 13, "onset_of_direct_absorption_at_1_per_μm_eV": 3.53, "onset_above_band_gap_eV": 0.03, "onset_of_direct_absorption_at_10_per_μm_eV": 3.91, "direct_absorption_at_589_nm_per_μm": 0, "efficiency_of_an_ideal_solar_cell_0.5_μm_thick_by_direct_absorption_percent": 0.8}, "ground_state": {"method": "r²SCAN+rVV10", "program": "dft", "energy_above_hull_meV_per_atom": 505, "magnetic_order": "none"}, "notes_on_the_results": {"notes": ["Every transition is moved up by 0.99 eV, which makes the least direct gap 3.51 eV, as in HSE06. That is also its band gap, to within 0.02 eV.", "The transition across r²SCAN+rVV10's least direct gap, at a point near k = (0.5, 0.25, 0.42), is weak: its Kane energy 2|p|²/m is 0.01 eV, as a mean over polarisations. The first transition at that point whose mean Kane energy is 1 eV or more lies 0.47 eV higher.", "Some polarisation reaches 1 per μm at 3.51 eV, and at 3.85 eV all of them do, a spread of 0.34 eV. The first polarisation lies at 50° from a and the last at 36° from a, 86° apart. In between, the strongest absorption falls back to 0.71 per μm, at 3.63 eV.", "Up to 11 eV, the mean ε₂, smoothed by 0.1 eV, has peaks of 7.8 at 4.0 eV, 2.4 at 4.8 eV, 2.3 at 6.4 eV and 2.7 at 9.8 eV.", "The remaining notes are on the crystal's structure and ground state.", "Its volume ends 7% smaller than in the measured structure from which it began. The calculation leaves out thermal and zero-point expansion."]}, "run_times": {"this_property": ["HSE06 single point with band energies (76 atoms, 12 k-points, bands at 9 k-points): 73 s on 32 vCPUs (AMD EPYC).", "r²SCAN+rVV10 single point with independent-particle optics (76 atoms, 3×3×3 k-mesh, 349 bands, k·p interpolation between the k-points): 88 s on 16 vCPUs (AMD EPYC).", "r²SCAN+rVV10 single point with independent-particle optics (76 atoms, 3×3×3 k-mesh, 1 k-point for the optics, 109 empty bands): 55 s on 16 vCPUs (AMD EPYC).", "Together these used 77 vCPU-minutes."]}}